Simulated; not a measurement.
{"title": "Dissociative adsorption, on bare GaN(10-10): Hf(NMe₂)₄ dissociates at its bond to NMe₂", "sort": "dissociative adsorption", "process": "Steps of this sort occur in chemical vapour and atomic layer deposition. These molecules and this surface are one of many combinations that were calculated for comparison, and need not be a working process.", "equation": "Hf(NMe₂)₄ → Hf(NMe₂)₃* + NMe₂*", "notation": "A star marks what is bound to the surface. NMe₂ is dimethylamido.", "surface": "bare GaN(10-10)", "molecules": ["Hf(NMe₂)₄, tetrakis(dimethylamido)hafnium (TDMAH)"], "series": [{"series": "on several surfaces: Hf(NMe₂)₄ dissociates at its bond to NMe₂", "what_changes": "the surface", "here": "bare GaN(10-10)"}, {"series": "on bare GaN(10-10): M(NMe₂)₄ dissociates at its bond to NMe₂", "what_changes": "the central atom M", "here": "Hf"}, {"series": "on bare GaN(10-10): HfL₄ dissociates at its bond to L", "what_changes": "the ligand L", "here": "NMe₂"}], "method": {"slab": "The slab was cut from the bulk crystal, with 4 bilayers and a bare, relaxed back. The lowest 2 are held. The cell has r²SCAN+rVV10's own lattice constants. For this record DFT relaxed all but the 48 held atoms of the slab's 96 (Ga₄₈N₄₈), in a periodic cell of 10.85 by 10.35 Å at 118° (0.99 nm²) that is 30 Å high.", "dft": "Plane-wave PAW DFT in our DFT code, with a cutoff of 510 eV (around which the plane waves fade out), the Γ point alone, Gaussian smearing of 0.01 eV and a dipole correction. Each gas is one molecule in a box, at the same cutoff. Structures were converged on r²SCAN+rVV10's own forces, to 0.03 eV/Å unless a doubt says otherwise, by our optimiser, in which a learned potential only chooses the next point. Each energy is then a single point with a search for lower electronic states, magnetic ones included. The values in HSE06-D3(BJ), rev-vdW-DF2, RPBE and ωB97M-V are such single points on r²SCAN+rVV10's structures, and not those methods' own minima or saddles. RPBE has no dispersion term, so can put a state that dispersion binds, as it does a large adsorbed molecule, far too high.", "search": "Paths were searched with the potential PET-MAD (PET-MAD-S 1.6, learned from r²SCAN without spin), with D3(BJ) added. From 8 choices of reacting atoms it relaxed 224 poses with the bonds half made, tried to climb from 39 of them to saddles, and drove the bonds from 20 other starts, and found 14 paths, repeats included. The choices were of these sorts: with the molecule's Hf brought to an N atom bonded to three Ga, and its N to a Ga atom bonded to three N, across the bond between those; with the molecule's Hf brought to an N atom bonded to three Ga, and its N to a Ga atom bonded to three N; with the molecule's Hf brought to an N atom bonded to four Ga, and its N to a Ga atom bonded to three N, across the bond between those. A second learned potential made 181 further searches for saddles and relaxed 200 poses of the adsorbed gas. The path that is given began as the second potential's proposal. 7 of the lowest paths were then tried in DFT. The record gives one that runs downhill from the gas if there is one, and otherwise the lowest, preferring those without side reactions. Each saddle has a negative curvature in DFT, and was followed down on both sides. A lower path, or another reaction altogether, may exist. Any barrier between the gas and the path's start wasn't searched for in DFT.", "zero_point_terms": "They are harmonic, from the vibrations of 15 atoms at and around the reacting bonds, with all the others held. Each is for r²SCAN+rVV10's own states, and needn't suit a method whose value is between others. None is given for a value whose free molecule isn't wholly among those atoms. ", "warnings": "The optimiser's points go through the program's interface for dynamics, which can warn of a trajectory's energy whenever the search jumps to an unrelated structure. A real change of electronic state at a given structure shows against its single point, and is then listed as a doubt."}, "known_errors": ["This sort of step missed our check against measurements. Against 2 measured activation energies of water's and methanol's sticking on Si(001), with zero-point terms added, r²SCAN+rVV10 was off by 0.45 eV on average (123% of their mean size), and too low in each. On the same structures the error was 0.27 eV (74%) in HSE06-D3(BJ), 0.33 eV (92%) in rev-vdW-DF2, 0.15 eV (40%) in RPBE. An apparent activation energy of sticking is only a rough measure of the saddle's energy from the gas. No precursor was checked.", "In 97 random steps of this kind, searched with one potential, a second search with twice the tries found a path more than 0.1 eV lower, or one with no barrier, in 16, where barriers averaged 0.9 eV. Three slower ones hadn't ended, and neither search can find a mechanism that wasn't among its routes.", "On our structures, mostly of non-metals, VASP's single points repeated 133 of r²SCAN+rVV10's barriers to 0.008 eV on average (1% of their mean size), and 159 reaction energies to 0.012 eV (1%). A finer k-mesh moved such values by under 0.01 eV on average (under 1%), and by 0.17 eV at most.", "Energies are electronic ones, extrapolated to no smearing, with no zero-point, thermal or entropy terms and no spin–orbit coupling. They hold for this slab and coverage, and the slab's size wasn't varied for this case."], "doubts": ["Some of these results are doubtful; see the notes after them."], "reacting_bonds": {"site_and_mechanism": "with the molecule's Hf brought to an N atom bonded to three Ga, and its N to a Ga atom bonded to three N", "bonds_to_form": ["Hf97–N93", "N108–Ga89"], "bonds_to_break": ["Hf97–N108"]}, "outcome": "Two saddles were found on the path.", "values": [{"quantity": "barrier"}, {"quantity": "saddle's energy from the gas", "definition": "The energy of saddle 1 less that of the reactants apart. It's negative where the saddle lies below the gas's level.", "eV": {"r²SCAN+rVV10": -4.19, "HSE06-D3(BJ)": -4.45, "rev-vdW-DF2": -3.53, "RPBE": -0.49, "ωB97M-V": -4.56}, "agreement": "The slab's 4 methods with dispersion agree on the sign, and span 1.03 eV, or 25% of r²SCAN+rVV10's value. RPBE, without dispersion, has the same sign as r²SCAN+rVV10."}, {"quantity": "reverse barrier"}, {"quantity": "adsorption energy", "definition": "The energy of the adsorbed complex less that of the reactants apart. It's negative where the gas binds, before it reacts. Only places near the reacting sites were searched.", "eV": {"r²SCAN+rVV10": -4.74, "HSE06-D3(BJ)": -4.99, "rev-vdW-DF2": -4.09, "RPBE": -1.37, "ωB97M-V": -5.08}, "agreement": "The slab's 4 methods with dispersion agree on the sign, and span 0.99 eV, or 21% of r²SCAN+rVV10's value. RPBE, without dispersion, has the same sign as r²SCAN+rVV10."}, {"quantity": "reaction energy", "definition": "The energy of the path's end less that of the reactants apart. It's negative where the step releases energy. The product is the minimum in which this path ends, and may not be the lowest.", "eV": {"r²SCAN+rVV10": -4.34, "HSE06-D3(BJ)": -4.55, "rev-vdW-DF2": -3.75, "RPBE": -0.78, "ωB97M-V": -4.65}, "agreement": "The slab's 4 methods with dispersion agree on the sign, and span 0.90 eV, or 21% of r²SCAN+rVV10's value. RPBE, without dispersion, has the same sign as r²SCAN+rVV10."}, {"quantity": "reaction energy to the lowest product found", "definition": "The same equation's energy, to the lowest product of a separate search over sites and conformers, which a learned potential proposed and DFT relaxed. No path to that product was calculated. This case's series take this value. Its route or site, before it relaxed: with the molecule's Hf brought to an N atom bonded to three Ga, and its N to a Ga atom bonded to three N. In it Ga89 is bonded to N95, N83, N80 and N99; N93 is bonded to Ga76, Ga87, Ga78 and Hf97; Hf97 is bonded to N108, N91, N93, N117 and N126; N99 is bonded to C98, C100, Ga87 and Ga89.", "eV": {"r²SCAN+rVV10": -4.87, "HSE06-D3(BJ)": -5.07, "rev-vdW-DF2": -4.28, "RPBE": -1.26, "ωB97M-V": -5.15}, "agreement": "The slab's 4 methods with dispersion agree on the sign, and span 0.87 eV, or 18% of r²SCAN+rVV10's value. RPBE, without dispersion, has the same sign as r²SCAN+rVV10."}], "notes": ["In the potential, 4 of the 14 paths that were found reached the product with no saddle.", "No rate is given, since the barrier or the vibrations that were calculated don't support one."], "states": {"about": "All of these are r²SCAN+rVV10's, unless a key names another method. An atom's number is its place in the cell, and a bonded neighbour is any atom within about 1.3 times the sum of the covalent radii, which at a saddle can be a mere contact. Energies count from the surface before the step, with any arriving gas far away. An imaginary wavenumber is from DFT's curvature along a direction that the optimiser's model gave, so its size is a lower limit. A slab's gap and edges are those of the whole thin slab at its k-points, surface states and underside included, so they aren't the material's own. Where a molecule has no bound empty level, its LUMO is a state of its box. The dipole is the whole cell's, and is positive where its positive end is on top.", "in_order": [{"state": "the surface before the step", "is": "a minimum", "bonded_neighbours_Å": {"Ga89": "N95 1.81, N83 1.90, N80 1.90", "N93": "Ga87 1.81, Ga78 1.88, Ga76 1.88"}, "bader_charges_e": {"Ga89": 1.56, "N93": -1.59}, "gap_eV": {"r²SCAN+rVV10": 1.96, "HSE06-D3(BJ)": 2.84}, "band_edges_from_the_vacuum_eV": {"r²SCAN+rVV10": {"highest_filled": -5.85, "lowest_empty": -3.89}, "HSE06-D3(BJ)": {"highest_filled": -6.27, "lowest_empty": -3.43}}, "dipole_e_Å": 0.0}, {"state": "the arriving gas", "is": "a molecule of HfC₈H₂₄N₄", "lengths_Å": {"Hf97–N108": 2.03}, "bonded_neighbours_Å": {"Hf97": "N126 2.03, N99 2.03, N108 2.03, N117 2.04", "N108": "C107 1.44, C109 1.45, Hf97 2.03"}, "bader_charges_e": {"Hf97": 2.4, "N108": -1.27}, "homo_lumo_gap_eV": {"r²SCAN+rVV10": 4.44, "HSE06-D3(BJ)": 4.79}}, {"state": "the adsorbed complex", "is": "a minimum off the path, the lowest that was found with the gas whole, which may lie at another site", "energy_eV": -4.74, "lengths_Å": {"Hf97–N108": 2.36, "Hf97–N93": 2.14, "N108–Ga87": 1.98}, "bonded_neighbours_Å": {"Ga87": "N81 1.92, N83 1.93, N93 1.96, N108 1.98", "N93": "Ga78 1.95, Ga76 1.95, Ga87 1.96, Hf97 2.14", "Hf97": "N126 2.03, N117 2.04, N93 2.14, N99 2.34, N108 2.36", "N108": "C107 1.47, C109 1.47, Ga87 1.98, Hf97 2.36"}, "bader_charges_e": {"Ga87": 1.67, "N93": -1.72, "Hf97": 2.46, "N108": -1.27, "sum over the atoms from the gas": 0.11}, "gap_eV": {"r²SCAN+rVV10": 1.95, "HSE06-D3(BJ)": 2.83}, "dipole_e_Å": 0.71, "other_bonds_since_the_reactants": "Ga87–N108 and Ga88–N99 formed"}, {"state": "the path's start", "is": "a minimum", "energy_eV": -4.66, "lengths_Å": {"Hf97–N93": 2.26, "N108–Ga89": 3.91, "Hf97–N108": 2.29}, "other_bonds_since_the_reactants": "Ga85–N117, Ga87–N108, Ga88–N126, N91–Hf97 and Hf97–H113 formed, and Hf97–N126 parted"}, {"state": "saddle 1", "is": "a saddle", "energy_eV": -4.19, "lengths_Å": {"Hf97–N93": 2.23, "N108–Ga89": 3.52, "Hf97–N108": 3.08}, "angles_deg": {"N108–Hf97–N93": 64, "Hf97–N108–Ga89": 114}, "imaginary_wavenumber_per_cm": 97, "bonded_neighbours_Å": {"Ga89": "N95 1.82, N83 1.88, N80 1.90", "N93": "Ga76 1.94, Ga87 1.95, Ga78 1.96, Hf97 2.23", "Hf97": "N91 2.06, N99 2.06, N93 2.23, N117 2.39, N126 2.61, C109 2.82", "N108": "C109 1.43, C107 1.45, Ga87 1.91"}, "bader_charges_e": {"Ga89": 1.55, "N93": -1.69, "Hf97": 2.44, "N108": -1.26, "sum over the atoms from the gas": 0.05}, "gap_eV": {"r²SCAN+rVV10": 1.83, "HSE06-D3(BJ)": 2.73}, "dipole_e_Å": 0.63, "other_bonds_since_the_reactants": "Ga85–N117, Ga87–N108, Ga88–N126 and N91–Hf97 formed, and Hf97–N126 parted"}, {"state": "intermediate 1", "is": "a minimum", "energy_eV": -4.27, "lengths_Å": {"Hf97–N93": 2.21, "N108–Ga89": 3.21, "Hf97–N108": 3.4}, "other_bonds_since_the_reactants": "Ga85–N117, Ga87–N108, Ga88–N126 and N91–Hf97 formed, and Hf97–N126 parted"}, {"state": "saddle 2", "is": "a saddle", "energy_eV": -4.24, "lengths_Å": {"Hf97–N93": 2.16, "N108–Ga89": 2.71, "Hf97–N108": 3.67}, "angles_deg": {"N108–Hf97–N93": 54, "Hf97–N108–Ga89": 115}, "imaginary_wavenumber_per_cm": 56, "bonded_neighbours_Å": {"Ga89": "N95 1.84, N83 1.90, N80 1.95", "N93": "Ga76 1.98, Ga87 1.98, Ga78 2.00, Hf97 2.16", "Hf97": "N99 2.06, N91 2.08, N93 2.16, N117 2.42, N126 2.45", "N108": "C109 1.45, C107 1.46, Ga87 1.98"}, "bader_charges_e": {"Ga89": 1.58, "N93": -1.67, "Hf97": 2.44, "N108": -1.19, "sum over the atoms from the gas": 0.08}, "gap_eV": {"r²SCAN+rVV10": 1.88, "HSE06-D3(BJ)": 2.77}, "dipole_e_Å": 0.73, "other_bonds_since_the_reactants": "Ga85–N117, Ga87–N108, Ga88–N126 and N91–Hf97 formed, and Hf97–N126 lengthened by over a fifth"}, {"state": "the path's end", "is": "a minimum", "energy_eV": -4.34, "lengths_Å": {"Hf97–N93": 2.14, "N108–Ga89": 2.18, "Hf97–N108": 4.06}, "bonded_neighbours_Å": {"Ga89": "N95 1.87, N83 1.93, N80 1.99, N108 2.18", "N93": "Ga87 1.97, Ga76 2.02, Ga78 2.04, Hf97 2.14", "Hf97": "N99 2.06, N91 2.07, N93 2.14, N117 2.40, N126 2.41", "N108": "C109 1.46, C107 1.47, Ga87 2.15, Ga89 2.18"}, "bader_charges_e": {"Ga89": 1.62, "N93": -1.66, "Hf97": 2.43, "N108": -1.18, "sum over the atoms from the gas": 0.1}, "gap_eV": {"r²SCAN+rVV10": 1.89, "HSE06-D3(BJ)": 2.78}, "dipole_e_Å": 0.8, "other_bonds_since_the_reactants": "Ga85–N117, Ga87–N108, Ga88–N126 and N91–Hf97 formed"}]}, "structures": {"about": "Positions in Å of the reacting groups and the atoms that hold them, with the vacuum along +z. The slab is periodic in its plane, so two bonded atoms may be printed a cell apart. The minima and saddles are r²SCAN+rVV10's.", "the path's start": "Ga76 2.77 1.57 14.10; Ga78 5.54 3.01 14.34; N80 9.94 1.69 14.25; N83 7.15 0.18 14.25; Ga85 2.63 -1.53 15.08; Ga87 5.44 0.06 15.08; Ga88 2.89 4.58 15.17; Ga89 8.15 1.66 14.85; N91 1.81 0.30 15.24; N93 4.39 1.67 15.12; N95 7.26 3.21 15.14; Hf97 3.19 0.76 16.81; C98 0.88 1.19 18.75; N99 2.32 1.10 18.64; C100 2.95 1.31 19.92; H101 0.47 0.40 19.40; H102 0.56 2.15 19.17; H103 0.40 1.08 17.77; H104 2.70 2.29 20.35; H105 4.03 1.23 19.85; H106 2.61 0.55 20.65; C107 6.27 -0.90 17.73; N108 5.36 0.09 17.10; C109 5.68 1.40 17.69; H110 5.98 -1.12 18.76; H111 6.33 -1.81 17.14; H112 7.29 -0.48 17.75; H113 4.83 2.10 17.67; H114 6.48 1.95 17.17; H115 5.95 1.27 18.74; C116 1.42 -1.76 17.60; N117 2.76 -1.53 17.03; C118 3.66 -2.49 17.68; H119 0.68 -1.10 17.16; H120 1.45 -1.59 18.68; H121 1.11 -2.80 17.43; H122 4.59 -2.59 17.13; H123 3.87 -2.18 18.71; H124 3.21 -3.48 17.69; C125 1.93 4.12 17.74; N126 3.09 3.75 16.93; C127 4.26 4.37 17.57; H128 1.00 3.71 17.31; H129 2.02 3.73 18.76; H130 1.79 5.21 17.80; H131 5.18 4.13 17.03; H132 4.17 5.48 17.61; H133 4.37 4.03 18.61", "saddle 1": "Ga76 2.79 1.57 14.05; Ga78 5.55 3.00 14.36; N80 9.92 1.70 14.25; N83 7.14 0.18 14.21; Ga85 2.67 -1.49 15.12; Ga87 5.47 0.06 15.18; Ga88 2.88 4.55 15.14; Ga89 8.12 1.64 14.87; N91 1.75 0.35 15.21; N93 4.37 1.66 15.18; N95 7.25 3.21 15.16; Hf97 2.94 1.00 16.75; C98 0.39 1.11 18.41; N99 1.84 1.20 18.48; C100 2.24 1.52 19.83; H101 -0.01 0.33 19.07; H102 -0.09 2.06 18.70; H103 0.05 0.87 17.39; H104 1.71 2.39 20.23; H105 3.31 1.73 19.90; H106 2.02 0.68 20.52; C107 6.82 -0.84 17.68; N108 5.87 0.05 17.05; C109 5.49 1.08 17.97; H110 6.44 -1.25 18.63; H111 7.07 -1.67 17.01; H112 7.76 -0.30 17.92; H113 4.99 1.91 17.46; H114 6.36 1.57 18.46; H115 4.86 0.70 18.81; C116 1.61 -1.75 17.68; N117 2.89 -1.38 17.05; C118 3.94 -2.21 17.67; H119 0.77 -1.23 17.22; H120 1.62 -1.51 18.75; H121 1.44 -2.83 17.58; H122 4.86 -2.17 17.09; H123 4.15 -1.86 18.69; H124 3.61 -3.25 17.71; C125 1.80 4.09 17.65; N126 2.97 3.60 16.90; C127 4.16 4.15 17.59; H128 0.87 3.72 17.22; H129 1.83 3.77 18.69; H130 1.74 5.19 17.62; H131 5.08 3.89 17.06; H132 4.10 5.25 17.66; H133 4.24 3.77 18.62", "saddle 2": "Ga76 2.80 1.56 14.05; Ga78 5.56 3.00 14.35; N80 9.87 1.69 14.30; N83 7.16 0.17 14.14; Ga85 2.69 -1.43 15.12; Ga87 5.55 0.03 15.16; Ga88 2.87 4.58 15.12; Ga89 8.05 1.60 15.02; N91 1.73 0.38 15.23; N93 4.39 1.63 15.21; N95 7.24 3.23 15.17; Hf97 2.94 1.15 16.74; C98 0.77 1.15 18.71; N99 2.22 1.26 18.66; C100 2.75 1.52 19.98; H101 0.43 0.31 19.34; H102 0.30 2.06 19.09; H103 0.35 0.97 17.71; H104 2.34 2.43 20.43; H105 3.84 1.63 19.94; H106 2.52 0.69 20.67; C107 7.38 -0.62 17.55; N108 6.51 0.34 16.86; C109 5.75 1.07 17.85; H110 6.82 -1.32 18.19; H111 7.96 -1.20 16.84; H112 8.07 -0.08 18.20; H113 5.34 1.98 17.41; H114 6.39 1.40 18.69; H115 4.95 0.46 18.33; C116 1.88 -1.68 17.78; N117 3.08 -1.25 17.03; C118 4.21 -2.01 17.56; H119 0.98 -1.22 17.38; H120 1.97 -1.42 18.84; H121 1.77 -2.77 17.70; H122 5.12 -1.82 16.99; H123 4.39 -1.74 18.61; H124 4.02 -3.09 17.50; C125 1.76 4.08 17.63; N126 2.93 3.60 16.88; C127 4.11 4.12 17.59; H128 0.82 3.68 17.22; H129 1.81 3.77 18.68; H130 1.68 5.17 17.58; H131 5.03 3.90 17.04; H132 4.04 5.21 17.72; H133 4.20 3.69 18.60", "the path's end": "Ga76 2.80 1.55 14.05; Ga78 5.58 3.01 14.34; N80 9.84 1.68 14.33; N83 7.17 0.17 14.08; Ga85 2.70 -1.43 15.13; Ga87 5.58 0.06 15.12; Ga88 2.86 4.58 15.12; Ga89 8.03 1.53 15.14; N91 1.73 0.38 15.23; N93 4.40 1.62 15.26; N95 7.25 3.22 15.17; Hf97 2.91 1.19 16.73; C98 0.87 1.13 18.78; N99 2.31 1.25 18.70; C100 2.90 1.44 20.00; H101 0.55 0.27 19.38; H102 0.40 2.03 19.21; H103 0.42 0.99 17.78; H104 2.53 2.36 20.49; H105 3.99 1.52 19.93; H106 2.67 0.60 20.67; C107 7.59 -0.54 17.48; N108 6.92 0.53 16.73; C109 6.36 1.47 17.70; H110 6.93 -0.95 18.25; H111 7.90 -1.35 16.83; H112 8.48 -0.14 17.99; H113 6.11 2.40 17.21; H114 7.07 1.68 18.50; H115 5.46 1.05 18.19; C116 2.00 -1.68 17.82; N117 3.15 -1.19 17.03; C118 4.35 -1.83 17.55; H119 1.06 -1.27 17.44; H120 2.11 -1.39 18.87; H121 1.95 -2.77 17.76; H122 5.23 -1.62 16.94; H123 4.55 -1.49 18.58; H124 4.24 -2.92 17.56; C125 1.73 4.08 17.65; N126 2.90 3.60 16.88; C127 4.09 4.07 17.60; H128 0.79 3.70 17.24; H129 1.80 3.75 18.69; H130 1.67 5.17 17.61; H131 4.99 3.91 17.01; H132 4.00 5.15 17.82; H133 4.21 3.55 18.57"}, "notes_on_the_results": {"doubts": ["By the path's start, Ga88–N126, N91–Hf97 and Hf97–H113 formed, and Hf97–N126 parted too. The equation doesn't show that, and the energies include it.", "In saddle 1 the molecule comes within 2.3 Å of its periodic image, so the values are those of a crowded layer.", "The path starts where Hf97–N126 parted already. No path up to there was converged, so a higher saddle may come first."]}, "run_times": ["search for the step's paths with the learned potential PET-MAD and D3(BJ) (133 atoms): 7,776 s on 16 vCPUs (AMD EPYC).", "first guesses at the step's saddles with the learned potential PET-MAD and D3(BJ) (133 atoms): 749 s on 16 vCPUs (AMD EPYC).", "searches for saddles and their ends with a learned potential, and not DFT, 3 runs (133 atoms): 9 to 92 s each on one shared H100.", "turning groups about their bonds, with no energies: 3 s on 4 vCPUs (AMD EPYC).", "relaxations with a learned potential, and not DFT, 2 runs (133 atoms): 32 to 56 s each on one shared H100.", "checks of the proposed structures with the learned potential PET-MAD and D3(BJ), 2 runs (133 atoms): 27 to 412 s each on 8 vCPUs (AMD EPYC, Intel Xeon).", "r²SCAN+rVV10 relaxation in our DFT code, with the learned potential PET-MAD choosing the steps, 9 runs (96 to 133 atoms): 38 to 161 s each on 16 vCPUs (AMD EPYC).", "r²SCAN+rVV10 single point in our DFT code, with a search for lower electronic states, 14 runs (96 to 133 atoms): 48 to 174 s each on 16 vCPUs (AMD EPYC, Intel Xeon).", "r²SCAN+rVV10 relaxation of a molecule in our DFT code, with the learned potential PET-MAD choosing the steps (37 atoms): 147 s on 16 vCPUs (AMD EPYC).", "r²SCAN+rVV10 single point of a molecule in our DFT code, with a search for lower electronic states (37 atoms): 45 s on 16 vCPUs (AMD EPYC).", "r²SCAN+rVV10 search for saddles and their ends in our DFT code, with the learned potential PET-MAD choosing the steps, 3 runs (133 atoms): 1,095 to 3,826 s each on 16 vCPUs (AMD EPYC).", "search for the lowest product with the learned potential PET-MAD and D3(BJ) (133 atoms): 827 s on 16 vCPUs (AMD EPYC).", "rev-vdW-DF2 single point in our DFT code, with a search for lower electronic states, 2 runs (96 to 133 atoms): 65 to 90 s each on 16 vCPUs (AMD EPYC, Intel Xeon).", "RPBE single point in our DFT code, with a search for lower electronic states, 2 runs (96 to 133 atoms): 30 to 67 s each on 16 vCPUs (Intel Xeon).", "HSE06-D3(BJ) single point in our DFT code, with a search for lower electronic states, 2 runs (96 to 133 atoms): 13 to 14 s each on one H200.", "ωB97M-V single point in our DFT code, with a search for lower electronic states, 2 runs (96 to 133 atoms): 18 to 28 s each on one H200.", "rev-vdW-DF2 single point of a molecule in our DFT code, with a search for lower electronic states (37 atoms): 27 s on 16 vCPUs (AMD EPYC).", "RPBE single point of a molecule in our DFT code, with a search for lower electronic states (37 atoms): 30 s on 16 vCPUs (Intel Xeon).", "HSE06-D3(BJ) single point of a molecule in our DFT code, with a search for lower electronic states (37 atoms): 12 s on one H200.", "ωB97M-V single point of a molecule in our DFT code, with a search for lower electronic states (37 atoms): 19 s on one H200.", "rev-vdW-DF2 single points on 4 structures in our DFT code, with a search for lower electronic states (133 atoms): 316 s on 16 vCPUs (AMD EPYC).", "RPBE single points on 4 structures in our DFT code, with a search for lower electronic states (133 atoms): 113 s on 16 vCPUs (AMD EPYC).", "HSE06-D3(BJ) single points on 4 structures in our DFT code, with a search for lower electronic states (133 atoms): 53 s on one H200.", "ωB97M-V single points on 4 structures in our DFT code, with a search for lower electronic states (133 atoms): 86 s on one H200.", "r²SCAN+rVV10 force constants by finite differences in our DFT code, 6 runs (37 to 133 atoms): 403 to 874 s each on 16 vCPUs (AMD EPYC)."]}